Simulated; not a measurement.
{"material": "amorphous Al₃₄Ti₁₃Te₅₃ oxide", "nominal_atomic_percent": {"Al": 12.01, "O": 64.66, "Te": 18.73, "Ti": 4.59}, "how_its_cells_were_made": "The learned potential PET-MAD-S 1.6 cooled 6 melts of about 100 atoms (starting temperature 2800 to 3300 K) at 62 to 73 K/ps, with its pressure corrected to DFT's, to 45% of their starting temperature, and then to 300 K in a few ps. VASP, in r²SCAN+rVV10 without spin, then relaxed each glass's atoms and volume at 0 K. Springs kept the hot anions from pairing. So fast a quench leaves more disorder than a real glass has, and the composition may really crystallise or unmix.", "cell": "Number 4 of 6. One cell's values scatter about the glass's.", "atoms_in_the_cell": {"Al": 12, "O": 64, "Te": 19, "Ti": 4}, "structure": {"method": "A learned potential's quench, last relaxed in r²SCAN+rVV10 by our DFT code.", "cubic_cell_side_angstrom": 11.38, "positions_angstrom": {"Al": [[1.81, 1.55, 4.07], [6.34, 6.12, 8.46], [9.05, 10.39, 8.82], [3.44, 7.26, 7.47], [4.87, 8.59, 0.77], [9.17, 2.61, 0.7], [0.96, 1.68, 1.06], [7.03, 3.41, 4.54], [9.55, 1.86, 8.94], [10.85, 7.94, 3.31], [1.92, 2.98, 9.86], [7.37, 10.67, 0.11]], "O": [[8.56, 9.93, 10.45], [1.17, 0.12, 6.67], [4.81, 3.94, 1.58], [7.6, 5.85, 7.24], [1.12, 3.05, 0.04], [0.74, 5.81, 0.37], [1.65, 1.44, 9.09], [0.84, 7.96, 2.24], [7.21, 6.53, 9.94], [9.83, 5.63, 10.14], [5.25, 2.71, 4.1], [6.88, 4.8, 3.4], [9.94, 6.45, 3.41], [9.47, 0.18, 3.52], [3.64, 3.15, 10.02], [3.36, 6.01, 3.48], [6.59, 8.93, 0.52], [3.07, 6.95, 5.77], [4.06, 10.08, 1.21], [10.39, 5.58, 5.89], [11.07, 8.31, 10.93], [7.8, 9.24, 7.98], [8.0, 9.7, 5.13], [1.14, 0.17, 0.1], [1.62, 4.76, 6.6], [10.31, 9.9, 7.57], [4.92, 7.52, 2.11], [4.85, 1.21, 1.98], [8.54, 0.84, 0.64], [9.79, 2.81, 10.4], [7.5, 3.33, 0.91], [5.49, 1.79, 8.42], [11.14, 8.77, 4.87], [6.31, 2.83, 6.16], [0.65, 7.81, 7.21], [0.4, 2.2, 4.96], [7.87, 10.35, 1.86], [5.92, 0.15, 11.01], [2.85, 3.12, 4.37], [0.85, 4.21, 9.26], [2.18, 1.86, 2.32], [10.1, 4.09, 1.2], [3.27, 9.08, 3.78], [10.66, 1.62, 1.63], [6.1, 11.17, 6.8], [0.97, 5.29, 4.0], [10.49, 0.26, 9.49], [8.27, 0.6, 8.55], [8.09, 2.95, 8.14], [2.45, 6.34, 8.6], [4.29, 4.65, 5.84], [3.21, 0.56, 4.83], [3.25, 8.99, 7.91], [9.63, 8.87, 2.49], [7.81, 2.22, 3.48], [8.62, 7.14, 0.75], [1.04, 11.17, 3.91], [5.47, 4.61, 8.66], [5.14, 7.28, 7.96], [8.2, 1.02, 5.83], [3.54, 10.71, 9.92], [4.27, 8.14, 10.55], [8.48, 3.97, 5.46], [10.57, 2.12, 7.46]], "Te": [[6.54, 4.78, 1.57], [0.97, 11.18, 9.6], [5.47, 3.12, 9.74], [10.93, 0.91, 6.05], [4.14, 0.29, 0.27], [4.33, 7.53, 3.97], [10.53, 4.83, 4.14], [8.94, 4.53, 7.18], [8.94, 7.29, 10.24], [9.85, 11.18, 1.66], [7.84, 8.36, 2.05], [10.37, 8.29, 6.54], [4.63, 9.33, 9.13], [4.32, 2.79, 5.84], [2.19, 10.35, 5.17], [7.66, 0.45, 4.11], [0.8, 5.7, 8.0], [6.74, 9.4, 6.47], [1.18, 7.64, 0.43]], "Ti": [[11.0, 4.44, 11.11], [4.05, 2.62, 2.64], [2.56, 5.21, 5.02], [7.06, 1.41, 7.33]]}}, "density": {"method": "The volume that VASP's r²SCAN+rVV10 gave after the learned potential's quench.", "known_error": "It was 4% from the measured density (root mean square) in 45 oxide glasses and dense films.", "g_per_cm3": 4.47}, "thermal_conductivity": {"method": "Calculated by the harmonic theory of Allen and Feldman, in r²SCAN+rVV10 without spin, by our plane-wave PAW DFT code. That relaxed the cell's atoms again at its volume, to 0.003 eV/Å, and found its force constants by perturbation theory, at 500 eV and Γ. They were interpolated to 4×4×4 wavevectors, with the long-ranged forces of the Born charges. A mode's diffusivity sums its couplings to the others by the heat flux, and we gave that sum's delta function a Gaussian's standard deviation of 1.2 meV, which is four spacings of the lower half of the modes. The modes have Bose–Einstein statistics, and the structure is frozen at every temperature. Anharmonicity, the long free paths of sound waves, any electrons' heat and a film's interfaces are left out.", "known_error": "It usually reads low, and it failed its check on films. For about 55 bulk oxide glasses at room temperature, it gave a median 0.8 of the measured value, and 0.65 to 1.1 for eight in ten. About a quarter of those were measured as diffusivities, which we multiplied by our own heat capacities. For 19 oxide and nitride films the median was 0.8 too, but that range was 0.5 to 1.6, and it predicted the changes between one laboratory's films no better than assuming none. In–Zn and In–Ga–Zn oxides read 0.45 to 0.75, and no oxide of Hf or Zr could be checked. Other temperatures are nearly unchecked, and the cold values can be much lower still, as Si₃N₄'s was at 100 K.", "at_300_k_w_per_m_k": 0.531, "along_x_y_and_z_at_300_k_w_per_m_k": [0.527, 0.487, 0.579], "by_temperature_w_per_m_k": {"100 K": 0.281, "150 K": 0.374, "200 K": 0.442, "250 K": 0.493, "300 K": 0.531, "400 K": 0.581, "500 K": 0.61, "600 K": 0.628}}, "dielectric_response": {"method": "Perturbation theory in r²SCAN+rVV10 by our DFT code, on a shifted 2×2×2 mesh, with the ions' part from the harmonic modes at Γ. One soft mode can dominate that part in a cell.", "known_error": "These weren't themselves checked against measurements. In 356 oxide cells both constants were a median 2% above those of a method in VASP, whose static constant erred by about 25% against measured oxides. That one was 1.6 to 1.8 times too high for five of nine films with much La or Zr, and only 0.4 to 0.6 of the four highest measured constants, those of Nb₂O₅, SrTa₂O₆, LaLuO₃ and a bismuth borate.", "electronic_dielectric_constant": 3.72, "static_dielectric_constant": 11.7, "mean_born_charges_e": {"Al": 3.02, "O": -1.98, "Te": 3.74, "Ti": 4.83}}, "run_times": ["r²SCAN+rVV10 relaxation, perturbation theory with a field and Allen–Feldman sums in our DFT code (99 atoms): 671 s on 16 vCPUs (AMD EPYC)."]}